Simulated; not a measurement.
{"formula": "Fe7Co", "space_group": "Pmmm", "property": "orbital make-up of the electronic states", "method": {"name": "r²SCAN, with Löwdin's projections of the states", "program": "our DFT code", "known_error": "In our tests on 61 crystals, our DFT code and VASP agreed within 0.05 eV on a centre and 1 point on a share nine times in ten, but another choice of orbitals often changes a share by 10 to 60% of itself, and typically moves a centre by 0.1 eV, or by 0.3 for an early metal's d and 0.7 for a metal's p."}, "notes": ["Our DFT code projects the states on free atoms' orbitals, made orthogonal by Löwdin's method, and our own script averages over energy, so counts and shares are approximate.", "A shell's centre is the mean energy of the middle 80% of its filled states, over all its element's atoms, and its marks are the means around their 10% and 90% points. Its count includes its share of the bonds, so a formally empty shell has one too.", "Energies are from the Fermi level, and states are counted down to −12 eV. A shell may have gaps between its marks, so its centre is a mean and needn't be a level. Weight in a distant band can pull a mark far out, and the centre too.", "Densities of states are of both spins, and are converged to about 5%, except beside narrow peaks and in dips. Those at the Fermi level are averaged over about 0.1 eV, so beside a steep edge they take in its tail.", "The rest of the states lies in shells that aren't named, such as most elements' outer s, or in no orbital, as between the atoms. Most metals' empty p shells aren't projected on, so their neighbours' counts and shares take in part of that weight.", "The remaining notes are on the crystal's structure and ground state.", "r²SCAN puts the magnetic metals Cr, Fe and Co too low in energy beside many of their compounds, so one that has been made can seem unstable, most of all where that element is among its competing phases.", "r²SCAN can give a metal moments that are too large, or that the real one lacks, and can choose the wrong order."], "structure": {"cell": {"a": 2.843, "b": 4.039, "c": 8.081}, "sites": [["Fe", "1a", 0, 0, 0], ["Fe", "1c", 0, 0, 0.5], ["Fe", "1f", 0.5, 0.5, 0], ["Fe", "2r", 0, 0.5, 0.2542], ["Fe", "2s", 0.5, 0, 0.2482], ["Co", "1h", 0.5, 0.5, 0.5]], "relaxed_in": "r²SCAN", "starting_structure": "a calculated one from the Alexandria database"}, "values": {"filled_shells": {"Fe 3d": {"electrons_per_atom": 6.8, "centre_eV": -2.4, "lower_mark_eV": -4.5, "upper_mark_eV": -0.7}, "Co 3d": {"electrons_per_atom": 7.8, "centre_eV": -2.51, "lower_mark_eV": -4.5, "upper_mark_eV": -1.1}}, "states_at_the_fermi_level_per_eV_per_atom": 0.6, "mean_states_per_eV_per_atom_in_ranges_from_the_fermi_level": {"−1.5 to 0 eV": 1.39, "−0.3 to 0 eV": 0.68, "0 to 0.3 eV": 0.47, "0 to 1.5 eV": 0.5}, "shares_at_the_fermi_level_percent": {"Fe 3d": 84, "Co 3d": 4, "the rest": 12}, "states_at_the_fermi_level_per_eV_per_atom_of_its_element": {"Fe 3d": 0.57, "Co 3d": 0.2}}, "ground_state": {"method": "r²SCAN", "program": "our DFT code", "energy_above_hull_meV_per_atom": 3, "magnetic_order": "ferromagnetic"}, "notes_on_the_results": {"notes": ["Within 1.5 eV of the Fermi level the density of states, per eV and atom and averaged over about 0.1 eV, is highest (2.09) at the lower end of that range. Within 1.5 eV of the Fermi level it is lowest (0.32) at +0.40 eV."]}, "run_times": {"this_property": ["Our DFT code, r²SCAN single point with density of states (8 atoms, 540 k-points, 2,944-point k-mesh for the density of states, spin-polarised): 48 s on 16 vCPUs (AMD EPYC)."]}}